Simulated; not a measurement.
{"material": "amorphous Ti₅₈Ni₄₂", "family": "amorphous metals", "design": {"base": "Ti", "second": "Ni", "second_percent": 42, "third": null, "third_percent": 0, "fourth": null, "fourth_percent": 0}, "nominal_atomic_percent": {"Ni": 42.0, "Ti": 58.0}, "method": "One cell of this glass, which learned potentials quenched from the melt and DFT then relaxed. One cell's values scatter about the glass's. So fast a quench leaves more disorder than a real glass has, and the composition may really crystallise or unmix. VASP then calculated the cells in r²SCAN at one k-point, without spin. A cell counts as relaxed if no force is over 0.15 eV/Å. For the moduli, our DFT code relaxed the atoms of this cell further, to a tolerance of 0.01 eV/Å, in r²SCAN at one k-point, at VASP's volume and with spin treated as in VASP. No atom moved by more than 0.09 Å. Our DFT code then relaxed the atoms again under each of six strains, at ±1%. A cell gives no moduli if an atom then moves by over 0.15 Å. One k-point is coarse for a metal, so a finer mesh could move the moduli either way. The moduli are Voigt's averages, an upper bound. Neighbours are counted within the mean of their solid-angle shells, and their means are over the atoms. The mean bond length averages each kind of bond's median. The formation energy is from the elements' crystals and molecules, whose runs had their own cutoff and k-meshes, with no correction.", "check_against_measurements": {"summary": "Against measurements on amorphous metals, this method's mean error, and its root-mean-square error in a change, were: density 3% high and 9% (31 cases); Young's modulus 9% low and 17% (58 cases, and 2 with no value). Over amorphous materials of all sorts, they were 1% high and 2% for 50 bond lengths, and 1% high and 13% for 53 coordination numbers. No formation energy or thermal conductivity was compared. Magnetisations were compared almost only for alloys rich in Fe, Co and Ni. The spins start parallel, so a dilute alloy can keep a moment here and really be no ferromagnet, as Co₄₅Y₅₅ did, with 0.12 T. Moduli for which DFT relaxed the atoms under strain, as here, weren't compared with measurements. In those that were, a learned potential proposed how the atoms shift, which relaxes them less fully, and so gives stiffer values. So this record's method is probably further below measured moduli, on average, than that comparison shows.", "properties": {"density": {"bar": "missed, with an error in a change of 9%, against a bar of 5.5% and 80% for predicting no change", "least_change_taken_as_resolved": "10%"}, "Young's modulus": {"bar": "unchecked", "least_change_taken_as_resolved": "22%"}}}, "atoms_in_the_cell": {"Ni": 42, "Ti": 58}, "density_g_per_cm3": 6.17, "youngs_modulus_gpa": 99.383, "mean_coordination": 12.46, "mean_bond_length_angstrom": 2.72, "formation_energy_ev_per_atom": -0.257, "bulk_modulus_gpa": 150.798, "shear_modulus_gpa": 35.745, "failures": [], "structure_from_the_learned_potential": {"cubic_cell_side_angstrom": 11.238, "positions_angstrom": {"Ni": [[9.166, 5.489, 6.05], [10.907, 0.453, 5.998], [8.621, 0.121, 10.081], [5.484, 7.583, 11.07], [7.669, 7.507, 2.702], [10.305, 9.567, 4.594], [2.09, 9.072, 9.906], [3.509, 3.288, 1.655], [1.013, 5.362, 9.763], [7.971, 9.881, 5.505], [1.128, 8.871, 3.495], [1.908, 2.53, 11.147], [1.704, 0.928, 4.396], [10.825, 2.265, 4.238], [2.958, 3.236, 7.095], [0.84, 9.952, 8.005], [5.11, 6.485, 3.448], [8.309, 9.416, 8.738], [7.432, 3.118, 8.037], [1.835, 0.909, 7.458], [5.64, 10.85, 2.25], [0.052, 5.086, 7.314], [0.732, 7.496, 0.177], [4.595, 8.492, 9.034], [9.574, 10.515, 1.114], [2.529, 8.121, 7.311], [4.962, 5.959, 9.137], [1.859, 5.289, 5.379], [9.571, 7.575, 10.166], [9.206, 2.497, 9.515], [7.487, 7.698, 6.579], [9.168, 1.496, 2.351], [5.672, 1.042, 7.51], [10.917, 3.646, 10.951], [2.959, 5.472, 3.09], [5.883, 3.3, 0.75], [4.143, 9.557, 5.725], [9.374, 5.699, 2.751], [4.183, 1.497, 3.42], [7.93, 6.518, 0.395], [5.124, 3.932, 3.331], [9.534, 7.138, 7.711]], "Ti": [[3.452, 10.295, 8.014], [3.376, 10.207, 3.203], [5.912, 11.2, 4.74], [1.861, 5.016, 0.83], [4.6, 5.584, 1.074], [9.549, 4.964, 9.099], [0.451, 7.467, 8.817], [2.373, 3.271, 3.871], [7.378, 0.531, 0.785], [7.266, 5.382, 7.411], [7.082, 7.451, 9.178], [8.013, 0.614, 7.648], [3.721, 3.948, 10.253], [6.555, 2.675, 5.654], [8.597, 3.282, 0.674], [4.498, 1.224, 0.585], [11.175, 3.29, 2.11], [9.463, 3.047, 6.709], [0.876, 2.721, 6.175], [9.926, 9.472, 6.994], [9.163, 7.528, 4.609], [4.923, 7.072, 6.959], [3.891, 9.732, 0.186], [6.59, 2.046, 2.871], [11.004, 11.201, 3.074], [3.06, 6.864, 10.263], [5.089, 3.88, 7.85], [6.204, 9.688, 7.215], [5.595, 8.461, 1.963], [1.202, 9.877, 1.04], [5.949, 10.616, 9.81], [10.659, 0.825, 8.45], [10.038, 8.307, 1.826], [4.295, 4.774, 5.367], [3.844, 1.605, 8.928], [2.52, 5.596, 7.7], [7.818, 9.015, 0.164], [0.706, 6.618, 3.082], [10.736, 1.158, 0.139], [3.718, 1.19, 5.858], [1.999, 1.174, 1.86], [2.882, 7.681, 1.717], [6.126, 8.384, 4.633], [1.56, 10.045, 5.638], [6.516, 2.084, 9.927], [6.971, 5.602, 4.771], [6.758, 4.864, 10.256], [0.427, 7.341, 6.007], [8.044, 10.051, 3.05], [0.948, 3.1, 8.929], [10.3, 5.778, 0.567], [8.717, 0.902, 4.837], [1.751, 0.292, 10.077], [8.694, 3.534, 3.802], [10.909, 4.792, 4.697], [10.59, 9.738, 10.158], [3.095, 7.534, 4.729], [7.016, 5.109, 2.108]]}}, "structure_relaxed_by_dft": {"cubic_cell_side_angstrom": 11.215, "positions_angstrom": {"Ni": [[8.748, 4.216, 5.912], [10.465, 0.206, 6.172], [8.537, 11.209, 10.172], [5.322, 7.817, 0.073], [7.615, 7.623, 2.783], [10.215, 9.428, 4.625], [1.928, 8.993, 9.894], [3.721, 3.444, 1.606], [1.183, 5.152, 9.747], [8.166, 10.095, 5.846], [1.011, 8.792, 3.433], [2.109, 2.583, 11.063], [1.599, 1.151, 4.328], [10.63, 2.354, 4.487], [3.341, 2.842, 7.32], [0.784, 9.652, 7.938], [5.25, 6.55, 3.618], [8.15, 9.52, 8.611], [7.623, 3.048, 7.748], [1.556, 0.836, 7.328], [5.513, 10.996, 1.952], [0.316, 4.836, 7.283], [0.828, 7.419, 0.193], [4.445, 8.648, 9.073], [9.537, 10.484, 1.139], [2.57, 7.97, 7.227], [5.064, 6.053, 9.232], [1.966, 5.513, 5.291], [9.011, 6.995, 9.219], [9.281, 2.299, 9.509], [7.636, 7.829, 6.865], [9.171, 1.518, 2.453], [5.652, 1.199, 7.425], [11.027, 3.591, 11.002], [3.15, 5.642, 3.009], [6.14, 3.449, 0.766], [4.087, 9.592, 5.562], [9.368, 5.758, 2.517], [4.07, 1.637, 3.362], [8.098, 6.897, 0.43], [5.289, 4.066, 3.276], [9.749, 6.407, 6.918]], "Ti": [[3.203, 10.273, 7.853], [3.108, 10.322, 3.045], [5.785, 11.045, 4.565], [1.89, 4.942, 0.871], [4.664, 5.736, 1.044], [9.762, 4.623, 8.973], [0.374, 7.135, 8.676], [2.224, 3.553, 3.554], [7.472, 0.754, 0.844], [7.505, 5.605, 7.549], [6.704, 7.844, 9.28], [7.977, 0.568, 7.806], [3.95, 3.985, 10.206], [6.328, 2.768, 5.592], [8.634, 3.462, 0.638], [4.537, 1.447, 0.55], [11.017, 3.363, 2.236], [10.023, 2.516, 7.048], [1.365, 2.913, 6.056], [9.912, 8.937, 7.13], [9.231, 7.284, 4.631], [4.855, 7.0, 6.945], [3.818, 9.827, 0.213], [6.472, 2.002, 2.907], [10.916, 0.008, 3.159], [3.01, 6.87, 10.142], [5.256, 4.099, 7.747], [5.918, 9.891, 7.212], [5.345, 8.666, 2.433], [1.004, 9.905, 0.924], [5.879, 10.735, 9.883], [10.659, 0.276, 8.694], [10.009, 8.368, 2.008], [4.178, 4.627, 5.309], [3.998, 1.459, 9.079], [2.623, 5.299, 7.698], [7.513, 9.183, 0.522], [0.649, 6.382, 3.02], [10.66, 1.172, 0.208], [3.696, 1.079, 5.682], [1.867, 1.339, 1.788], [2.741, 7.779, 1.688], [6.488, 8.4, 4.9], [1.425, 10.16, 5.525], [6.612, 2.296, 9.813], [6.906, 5.576, 4.986], [7.032, 5.102, 10.251], [0.639, 7.44, 5.777], [8.049, 10.22, 3.241], [1.042, 2.794, 8.925], [10.3, 5.931, 0.254], [8.432, 1.199, 4.948], [1.818, 0.265, 10.126], [8.518, 3.665, 3.558], [10.807, 4.85, 4.916], [10.131, 9.07, 10.273], [3.237, 7.688, 4.498], [7.006, 5.401, 2.093]]}}, "run_times": ["tight r²SCAN relaxation in our DFT code, 6 runs (100 atoms): 40 to 86 s each on 16 vCPUs (AMD EPYC, Intel Xeon).", "r²SCAN relaxations in our DFT code at a strain of each sign, 27 runs (100 atoms): 60 to 163 s each on 16 vCPUs (AMD EPYC, Intel Xeon)."]}